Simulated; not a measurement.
{"formula": "MnInAlTe4", "space_group": "I-4", "property": "Bader charges", "method": {"name": "r²SCAN+rVV10, with Bader's analysis of the density", "program": "our DFT code", "known_error": "In our tests on over 100 crystals, our DFT code's and VASP's mean charges of an element differed by 0.01 e in the median, and by about 0.3 e at most, in perchlorates, where our DFT code's match a calculation with all the electrons."}, "notes": ["A Bader charge is not an oxidation state: in a salt it's usually smaller, and in an alloy it also counts how the atoms share the space.", "Our own script averages the atoms' charges, and gives any maximum of the density on a bond between two like atoms of a non-metal or metalloid to those atoms.", "The values leave out spin–orbit coupling.", "The remaining notes are on the crystal's structure and ground state.", "Without a U, the gap in r²SCAN+rVV10 of a compound with moments on an open d shell can be several times too narrow.", "With spin–orbit coupling a gap in r²SCAN+rVV10 is usually too narrow, so it needn't be nearer the real one than the gap without.", "r²SCAN+rVV10 can choose the wrong magnetic order, or give one to a crystal that really has none."], "values": {"mean_charges_e": {"Mn": 0.96, "In": 0.82, "Al": 1.98, "Te": -0.94}, "mean_basin_volumes_Å3": {"Mn": 17.4, "In": 24.2, "Al": 8.6, "Te": 45.5}}, "structure": {"cell": {"a": 6.228, "c": 11.97}, "sites": [["Mn", "2a", 0, 0, 0], ["In", "2b", 0, 0, 0.5], ["Al", "2c", 0, 0.5, 0.25], ["Te", "8g", 0.2363, 0.2533, 0.8603]], "relaxed_in": "r²SCAN+rVV10", "starting_structure": "a calculated one, made by putting other elements into a structure from the Materials Project or the Crystallography Open Database and relaxing it with the learned potential PET-OMat"}, "ground_state": {"method": "r²SCAN+rVV10", "program": "our DFT code", "energy_above_hull_meV_per_atom": 0, "magnetic_order": "antiferromagnetic"}, "run_times": {"this_property": ["Our DFT code, r²SCAN+rVV10 single point with Bader charges (14 atoms, 108 k-points, spin-polarised): 72 s on 16 vCPUs (AMD EPYC)."]}}